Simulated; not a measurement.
{"formula": "Na5MnO4", "space_group": "Pmn2_1", "property": "lattice thermal conductivity", "of": {"temperature_K": 600}, "method": {"name": "the phonons' Boltzmann equation with three-phonon, four-phonon and isotope scattering but none by spins, and wave-like tunnelling between branches, on forces from r²SCAN+U", "program": "The DFT code, phono3py 4.13 and FourPhonon 1.3, with our own scripts for the force constants", "known_error": "In our tests near 300 K, some in PBEsol, crystals that were too anharmonic for this method or had imaginary modes came out at 0.3 to 4 times the measured value."}, "notes": ["The crystal is taken as perfectly ordered, and any mixing of its elements on one kind of site, as in a solid solution, would usually lower the conductivity, and greatly if their masses differ widely.", "The forces are those of the antiferromagnetic state that was calculated, at 0 K. Heat that the spins carry is left out, and so is their scattering of phonons. That scattering would lower the lattice's part, above all where the spins are disordered. In our test at 300 K, MnF₂, MnO and MnTe, and NiO and Fe₂O₃ with a U, came out at 0.7 to 1.4 times their measured conductivities, but Cr₂O₃ at 3.4 times.", "An element's sites are numbered in the order in which the structure lists them.", "Wavevectors q are in the reciprocal axes of the conventional cell.", "The remaining notes are on the crystal's structure and ground state.", "In our tests on oxides, the gap in r²SCAN with a U missed measured ones by 0.5 eV on average, and was about as often too wide as too narrow.", "r²SCAN+U can choose the wrong magnetic order, or give one to a crystal that really has none."], "caution": "Some of these results are doubtful; see the notes after them.", "values": {"conductivity_W_per_m_K": null}, "structure": {"cell": {"a": 7.74, "b": 5.981, "c": 5.775}, "sites": [["Na", "2a", 0, 0.1779, 0], ["Na", "4b", 0.1781, 0.5715, 0.3024], ["Na", "4b", 0.1988, 0.1063, 0.4922], ["Mn", "2a", 0, 0.6728, 0.7441], ["O", "2a", 0, 0.3744, 0.6226], ["O", "2a", 0, 0.7865, 0.0504], ["O", "4b", 0.2253, 0.7567, 0.6446]], "relaxed_in": "r²SCAN+U (U = 1.7 eV on Mn)", "starting_structure": "a calculated one from the Materials Project"}, "ground_state": {"method": "r²SCAN+U", "program": "dft", "energy_above_hull_meV_per_atom": 21, "magnetic_order": "antiferromagnetic"}, "notes_on_the_results": {"notes": ["The conductivity isn't settled, since in displacements as large as thermal motion's at 600 K the cubic forces are 32.1% of the harmonic ones, and we trust force constants of the lattice at rest only up to 30%. The fitted force constants give no imaginary phonon.", "Its phonons' widths are on average 11.6% of their frequencies, where we trust this perturbation theory only up to 8%. Without four-phonon scattering, whose calculated rates are unsure once they are so high, the mean width would be 7.6%. The solution itself came to 1.30 W/(m K), as a mean over directions. That and the figures below may be far off, and count as no values. In our tests, crystals that were too anharmonic mostly came out at 0.4 to 0.9 times their measured conductivities, but CuI at 4 times. The force constants were fitted to the forces in 36 randomly displaced supercells, with Born charges found by perturbation theory with PBEsol+U, on the crystal as relaxed in that, with a U of 3.9 eV on Mn.", "By direction, the solution came to 1.48 W/(m K) along a, 1.22 along b and 1.19 along c.", "The heat capacity is 2.97 MJ/(m³ K). In displacements as large as classical thermal motion's, the cubic forces are 32% of the harmonic ones. The strongest bonds set that figure, which says little of a loosely held atom. Over all the modes, most of which carry little heat, the phonons' widths are on average 11.6% of their frequencies, and would be 7.6% without four-phonon scattering. Four-phonon collisions make 29% of the scattering of those that carry the heat.", "Half of the heat is carried by phonons below 49 cm⁻¹, and nine tenths below 236, in a spectrum that reaches 611 and whose widest gap runs from 433 to 471. Half is carried by free paths of over 7.4 nm, in modes that hold 0.31% of the heat capacity. Half is carried by phonons that are faster than 3.1 km/s, and half by those that live longer than 2.1 ps. These medians follow whichever modes still carry the heat, so more scattering can raise them.", "By frequency, in steps of 50 cm⁻¹ from zero, the shares of the heat are 50, 27, 5, 5, 4, 2, 1, 0, 1 and 1%, with 4% above 500. By branch, counted from the lowest at each wavevector, the first 6 carry 27, 27, 20, 3, 1 and 1%, and the other 54 together 21%.", "These are the 8 modes with the largest shares of the heat on this mesh of 441 wavevectors, each with its number of equivalent wavevectors, its frequency, speed and lifetime, and their joint share: branch 3 at q = (0, 1/7, 0), ×2, 48 cm⁻¹, 5.9 km/s, 4.5 ps, 4.1%; branch 1 at q = (1/7, 0, 0), ×2, 21 cm⁻¹, 3.4 km/s, 18 ps, 3.9%; branch 3 at q = (0, 0, 1/9), ×2, 35 cm⁻¹, 5.4 km/s, 6.2 ps, 3.6%; branch 2 at q = (1/7, 0, 0), ×2, 22 cm⁻¹, 3.6 km/s, 13 ps, 3.2%; branch 2 at q = (0, 1/7, 0), ×2, 28 cm⁻¹, 3.3 km/s, 10 ps, 3.1%; branch 3 at q = (1/7, 0, 0), ×2, 38 cm⁻¹, 6.0 km/s, 4.3 ps, 3.0%; branch 2 at q = (0, 0, 1/9), ×2, 22 cm⁻¹, 3.4 km/s, 12 ps, 2.7%; branch 1 at q = (0, 1/7, 1/9), ×4, 31 cm⁻¹, 3.0 km/s, 7.0 ps, 2.6%. The modes nearest Γ also stand for the longer waves that the mesh misses, so their shares, and those of the lowest frequencies, depend on the mesh. The four-phonon rates are sampled at random, so the lifetime and share of a mode that is scattered mostly that way can be far off.", "It would be 23% higher without four-phonon scattering, the same with one isotope of each element, and the same by relaxation times, which treat every collision as resisting the flow. Tunnelling between modes gives 55% of it, or 0.71 W/(m K), which is left out of the shares of the heat above. Our own correction for the longest sound waves, which phono3py's mesh samples poorly, gives 8% of the conductivity. In grains of 100 nm, whose walls scatter every phonon, it is 1.22 W/(m K), or 94% as much. That includes 0.71 W/(m K) of tunnelling, which was calculated again with the walls' scattering added to the modes' widths. Of the heat in those grains, tunnelling aside, half is carried below 54 cm⁻¹ and nine tenths below 256, and the lowest three branches carry 70%. With tunnelling, the conductivity within such a grain is 1.39 W/(m K) along a, 1.15 along b and 1.12 along c. Tunnelling isn't calculated again for the mean values without four-phonon scattering and with one isotope of each element, but is held at 0.71 W/(m K).", "By the fitted force constants, the lowest optical mode at Γ is 77 cm⁻¹, with 96% of its kinetic energy on Na (49% on Na3 and 46% on Na2); and the lowest mode of the waves that double the cell, at q = (0, 1/2, 0), is 56 cm⁻¹, with 72% of its kinetic energy on Na (43% on Na2 and 26% on Na3), 15% on O and 13% on Mn. A mode can be low because its atoms are heavy, so these shares needn't show which atom is held most loosely.", "At 600 K its phonons are strongly damped. Heat then also shifts their frequencies, which is left out, and can change the value by a third or more.", "A separate calculation of its harmonic spectrum, by frozen waves, found no imaginary mode at its own wavevectors."]}, "run_times": {"this_property": ["Drawing of randomly displaced supercells: 4 s on 4 vCPUs (AMD EPYC).", "r²SCAN+U single point, 40 runs (spin-polarised): from 55 s (120 atoms, 6 k-points) to 6.7 min (200 atoms, 12 k-points) on 16 vCPUs (AMD EPYC), summing to 79 min.", "PBEsol+U single point, 2 runs (40 atoms, 16 k-points, spin-polarised): 31 to 33 s each on 4 vCPUs (AMD EPYC).", "PBEsol+U single point (40 atoms, 80 k-points, spin-polarised): 30 s on 16 vCPUs (AMD EPYC).", "PBEsol+U search for the lowest filling of the orbitals (40 atoms, 6 k-points, spin-polarised, light settings): 25 s on 4 vCPUs (AMD EPYC).", "PBEsol+U relaxation (40 atoms, 16 k-points, spin-polarised, 5 steps): 19 s on 16 vCPUs (AMD EPYC).", "PBEsol+U single point with band energies, 3 runs (40 atoms, 80 k-points, spin-polarised): from 28 s (bands at 6 k-points) to 75 s (bands at 59 k-points) on 16 vCPUs (AMD EPYC), summing to 2.4 min.", "PBEsol+U DFPT permittivity and Born charges with their ground state (40 atoms, 36 k-points, further k-points of its own for the field's response, spin-polarised): 2.2 min on 16 vCPUs (AMD EPYC).", "phono3py and FourPhonon, phonon Boltzmann transport with three-phonon scattering and randomly sampled four-phonon processes, after a fit of force constants to given forces (20 atoms, 441 three-phonon q-points): 4.8 min on 16 vCPUs (AMD EPYC).", "Together these used 24 vCPU-hours."]}}